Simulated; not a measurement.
{"formula": "SnSiSe3", "space_group": "P2_1/c", "property": "point defect", "of": {"defect": "F on Se's site", "site": ["Se", "4e", 0.5102, 0.7237, 0.8065]}, "method": {"name": "r²SCAN+rVV10 supercell at one k-point, searched from several starting structures in PBEsol, corrected for its size, and set against HSE06's band edges", "program": "VASP 6.6.1, with our DFT code for the band edges and the permittivity, and pydefect 0.10.1 for the correction"}, "notes": ["Only the nearest neighbours are listed, so longer bonds may be left out.", "The remaining notes are on the crystal's structure and ground state.", "The gap in r²SCAN+rVV10 is typically 20 to 30% too narrow, by our tests."], "caution": "Some of these results are doubtful; see the notes after them.", "values": {"host_band_gap_eV": 2.21, "stable_charges": [1, -1], "transition_levels": [{"charges": "+1/-1", "above_valence_band_eV": 1.05, "below_conduction_band_eV": 1.16}], "formation_energy_with_fermi_level_at_valence_band_top_eV": {"+1": 0.06, "-1": 2.15}, "formation_energy_with_fermi_level_in_mid_gap_eV": 1.05, "growth_for_these_energies": {"favours_the_defect": "most", "chemical_potentials_from_elements_at_0_K_eV": {"F": -4.25, "Se": -0.76}, "in_equilibrium_with": ["the phases into which the crystal would decompose, in its place", "elemental Si", "solid SiSe₂ (structure by analogy)", "solid SiF₄ from the Materials Project"]}}, "structure": {"cell": {"a": 7.502, "b": 10.893, "c": 7.007, "beta": 105.83}, "sites": [["Sn", "4e", 0.1307, 0.0617, 0.2821], ["Si", "4e", 0.3125, 0.7151, 0.4887], ["Se", "4e", 0.0481, 0.6756, 0.9072], ["Se", "4e", 0.23, 0.5156, 0.4224], ["Se", "4e", 0.5102, 0.7237, 0.8065]], "relaxed_in": "r²SCAN+rVV10", "starting_structure": "a calculated one from the Alexandria database"}, "ground_state": {"method": "r²SCAN+rVV10", "program": "our DFT code", "energy_above_hull_meV_per_atom": 10, "magnetic_order": "none"}, "notes_on_the_results": {"notes": ["Charges from +1 to −1 were calculated, in a supercell of 60 atoms whose images lie 10.9 Å apart. There, at one mean-value k-point, away from Γ, VASP relaxed twelve defect structures with PBEsol, and then, with r²SCAN+rVV10, the best at each charge that the defect held. A relaxation stops, often at its first step in the second functional, once it is predicted to gain under 4 meV more in the first or 8 meV in the second, and that gain is counted. One that runs out of steps may have up to 50 meV left. The size correction (after Kumagai and Oba) uses a static permittivity of 9 to 29 by axis. Of three sites it is on the one that is lowest at a charge of +1, by 0.00 and 0.14 eV in PBEsol. Its other charges were started only there, and on another site its levels may differ.", "Aligned by the mean electrostatic potential, HSE06's valence-band top lies 0.17 eV below r²SCAN+rVV10's, and its conduction-band bottom 0.19 eV above r²SCAN+rVV10's, whose gap is 1.84 eV with the supercell's settings. These values leave out spin–orbit coupling, which narrows the ground state's gap by 0.04 eV. Unless it is said below, a deep level stays put while those edges move, so its depth changes by that edge's shift.", "The level (+1/−1) takes more than one electron at once (negative U), and there the charge 0 lies 0.62 eV higher with its hole self-trapped (and its self-interaction taken out).", "At a charge of +1, it has 1 Si at 1.61 Å, where Se had 2 Si at 2.31 Å (of which 1 Si is now 3.71 Å away), and lies 0.8 Å off the site, and one Si atom has moved 1.3 Å away from the defect's site. At a charge of −1, it has 1 Si at 1.62 Å, where Se had 2 Si at 2.31 Å (of which 1 Si is now 3.24 Å away), and lies 0.8 Å off the site, and one Si atom has moved 1.3 Å towards the defect's site.", "These energies put the crystal 10 meV per atom above its competing phases of other formulas, which is within the functional's error, so it is taken as level with them, which narrows the chemical potentials' range or fixes them.", "These further numbers aren't settled. The distortion that traps the hole costs 0.43 eV, so that its light would peak at 1.34 eV.", "With the Fermi level at the valence-band top, the formation energy is 1.72 eV at a charge of 0. By these runs that charge is never stable.", "F₂ is taken as no richer than at 1000 K and 1 bar, and all else is at 0 K. With the Fermi level less than 0.06 eV below the conduction-band bottom its energy is below zero, so it would form until it had pushed the Fermi level back."], "on_the_method": {"known_error": "Twenty donors' levels were 0.15 eV from measured ones on average, but the seven deeper than 0.1 eV were 0.4 off and the worst 1.4; formation energies were 0.5 eV off for Schottky and Frenkel pairs, nearly all in halides, and a like calculation of neutral oxygen vacancies was 0.8 eV off."}}, "run_times": {"this_property": ["Our DFT code, r²SCAN single point (20 atoms, 20 k-points): 14 s on 4 vCPUs (AMD EPYC).", "Our DFT code, r²SCAN single point (20 atoms, 90 k-points): 15 s on 16 vCPUs (AMD EPYC).", "Our DFT code, r²SCAN single point with band energies, 6 runs (20 atoms): from 10 s (20 k-points, bands at 15 k-points) to 21 s (20 k-points, bands at 62 k-points) on 16 vCPUs, summing to 86 s.", "Our DFT code, r²SCAN single point with band energies (20 atoms, 20 k-points, bands at 4 k-points): 18 s on 4 vCPUs (AMD EPYC).", "Our DFT code, HSE06 single point with band energies (20 atoms, 20 k-points, bands at 4 k-points): 3.2 min on 32 vCPUs (Intel Xeon).", "Our DFT code, r²SCAN DFPT Γ-point phonons, permittivity and Born charges with their ground state (20 atoms, 36 k-points, further k-points of its own for the field's response): 4.3 min on 16 vCPUs (Intel Xeon).", "pydefect, finite-size charge corrections, 14 runs: 2 to 3 s each on 4 vCPUs, summing to 35 s.", "Its runs, timed or not, include those on the perfect crystal, and any on an element, but not those behind its hull of competing phases."]}}